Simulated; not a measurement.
{"formula": "CaGa2P2", "space_group": "R-3m", "property": "electric field gradients and quadrupole couplings", "method": {"name": "r²SCAN", "program": "dft", "known_error": "In our tests on 74 crystals, 83 quadrupole couplings of various elements lay typically 10% from the measured ones, and within 25% four times in five, though small ones can be far off."}, "notes": ["The gradients are for atoms at rest. Vzz is the tensor's principal value of largest size. A coupling is the size of eQVzz/h, for the isotope's tabulated quadrupole moment Q (Stone, IAEA, INDC(NDS)-0833, 2021)."], "caution": "The crystal's structure or ground state is in some doubt; see the notes after the results.", "structure": {"cell": {"a": 3.849, "c": 24.508}, "sites": [["Ca", "3a", 0, 0, 0], ["Ga", "6c", 0, 0, 0.4503], ["P", "6c", 0, 0, 0.2563]], "relaxed_in": "r²SCAN", "starting_structure": "a guess, made by putting other elements into another crystal's structure, and relaxing or resizing it with learned potentials"}, "values": {"sites": {"Ca": {"Vzz_1e21_V_per_m2": 0.34, "asymmetry": 0.0, "isotope": "43Ca", "quadrupole_coupling_size_MHz": 0.335, "highest_NQR_line_MHz": 0.072}, "Ga": {"Vzz_1e21_V_per_m2": -6.42, "asymmetry": 0.0, "Vzz_axis": "along c (towards a neighbouring Ga)", "isotope": "69Ga", "quadrupole_coupling_size_MHz": 26.6, "highest_NQR_line_MHz": 13.3}, "P": {"Vzz_1e21_V_per_m2": -3.47, "asymmetry": 0.0}}}, "ground_state": {"method": "r²SCAN", "program": "dft", "energy_above_hull_meV_per_atom": 0, "magnetic_order": "none"}, "notes_on_the_results": {"notes": ["By Löwdin's projections, Ga's p orbital along the axis of Vzz holds 0.77 electrons, and the two across it 0.56 each on average. These counts move charge from anions to cations, so they compare only between sites with like neighbours, and to about 0.03 electron. In our tests such counts followed large changes of a gradient, but not always those of about 10%.", "The remaining notes are on the crystal's structure and ground state.", "In r²SCAN, a gap as narrow as this crystal's is often half the real one, or less."]}, "run_times": {"this_property": ["r²SCAN single point with electric field gradients (5 atoms, 432 k-points): 6 s on 4 vCPUs (AMD EPYC).", "r²SCAN single point (5 atoms, 432 k-points): 7 s on 4 vCPUs (AMD EPYC).", "Together these used 52 vCPU-seconds."]}}